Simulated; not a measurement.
{"step": "CoCl2* → CoCl* + Cl*", "covered_by": "Cl*, 6 in the cell, or 6.6 a nm²", "face": "CoAl(110)", "about": "Part of a network of reactions for the thermal atomic layer deposition of CoAl on itself. The slab was cut from the crystal at rev-vdW-DF2's lattice (a = 2.839 Å), and is 6.2 Å thick, with its lowest 50% of atoms held and Al and Co outermost. It's the face that NiAl and RhAl have lowest in rev-vdW-DF2, and its surface energy is 5% above that of CoAl's own lowest, (210), at the middle of the film's range of chemical potentials. In rev-vdW-DF2's tests of this slab with Cl, CO and an adatom, a finer k-mesh than the energies' moved an energy of adsorption by up to 0.02 eV (0.8%), a wider cell (where the site was the same) by 0.006 eV (0.3%), and more held layers by 0.04 eV (1.9%), where the percentages are of those energies' mean size. The clean slab has no moment in rev-vdW-DF2, but r²SCAN+rVV10 has a magnetic state that is 41 meV an atom lower, which isn't used.", "method": "Plane-wave PAW DFT in our DFT code. rev-vdW-DF2 made the structures and vibrations, from starts that learned potentials proposed, and r²SCAN+rVV10, optB88-vdW and RPBE are single points on those structures. optB88-vdW is close kin to rev-vdW-DF2, so their agreement shows little. RPBE has no dispersion, so it binds large fragments too weakly, to the slab and to each other. A star marks what is adsorbed. Energies are electronic, with no zero-point energy unless they say so. PET-MAD ran with D3 dispersion. The slab is Al32Co32, with its lowest 32 atoms held, in a cell of 0.91 nm² by 22.5 Å, with a dipole correction. Its k-mesh is 2×2 shifted for structures and 3×3 shifted for energies, which are extrapolated from a Gaussian smearing of 0.2 eV. Each energy had a search for lower electronic states. rev-vdW-DF2's also tested for a magnet, and the other methods have spin only where it found one. In a bond or a structure the slab's atoms are marked (s) and the layer's (l), and z is from the slab's highest atom under the layer alone. Atoms count as bonded within 1.22 times the sum of their covalent radii plus 0.1 Å, and hollows of different stacking aren't told apart. Wavenumbers are with the slab held still, so by the reduced mass the stretch of a bond to one of its atoms is too low, by up to about half where that atom is much the lighter. The layer is held still too, so the stretch of a heavy atom's bond to one of its light atoms can be several times too low. The layer's copies are spectators, and whatever the equation names is added to them. Every structure has that same count, which stay whole on the slab but are arranged anew, and its energy is taken against the layer alone, as its own search arranged it, which needn't be the lowest way. What is added can squeeze the spectators into the rest of a small cell, which can cost more than on a wide face at this coverage. Only a metal atom that is added, bare or in a complex, may bond to spectators, and not if one of its ligands is their like. Any other bond to one counts as another species, and so as another step. Whether such a layer would form, or last at a process's temperature, isn't tested here. Each reactant and product is at its lowest found, in a cell of its own with the whole layer. But CoCl2* was sought by landing the free molecule, so a lower form may lie behind a barrier. A path may pass through such a form, and the values still count from the given one.", "the_layer_alone_in_rev-vdW-DF2": {"copies_by_their_bonds": {"Cl to 2 Al and 1 Co": 2, "Cl to 1 Al and 2 Co": 2, "Cl to 1 Al and 1 Co": 2}}, "search": "The learned potential PET-MAD began 18 scans and 40 guesses with the bonds half made, tried tops in 64 further arrangements of the spectators, and refined the lowest. DFT tried 1 of its lowest paths, and a lower one may exist. Moves between sites, of the spectators too, are taken to be faster than the step.", "known_errors": ["Against 15 barriers of small molecules on Ru, Rh, Ir and NiAl, derived from measurements (three are those of functionals that match molecular beams, one of them RPBE), the mean absolute error was 0.41 eV (46% of the mean size) in rev-vdW-DF2, 0.50 (55%) in r²SCAN+rVV10, 0.35 (39%) in optB88-vdW and 0.16 (18%) in RPBE. On average rev-vdW-DF2 put the 7 from the gas 0.56 eV (77%) too low, the 5 splittings on the surface 0.29 eV (31%) too low and the 3 recombinations 0.28 eV (22%) too high. In rev-vdW-DF2, 29 differences between them of over 0.2 eV (0.87 on average) were 58% off, and 86% had the right sign. So rev-vdW-DF2 missed our pass mark (0.2 eV and 25%, with differences under 50% off and 85% right in sign). RPBE met it. Trends between faces are barely tested. No measured case had a halogen, a precursor or a large ligand, or was on Mo or a silicide.", "In all 26 whole reactions that were checked against tabulated enthalpies (of metal halides, carbonyls and RuO₄), all four methods put the way from the gaseous precursor to the film too far uphill, by a mean 1.6 to 1.9 eV a molecule (47% to 57% of the mean size). Their spread doesn't show this error, and how it's shared among the steps is unknown.", "That check is of clean faces. Among spectators only two values were checked, water's binding among O on Ru and CO's barrier to burning among O on Rh (with 0.44 of a layer, against the measured 0.5), and the mean absolute error was 0.18 eV (20% of the mean size) in rev-vdW-DF2, 0.33 (37%) in r²SCAN+rVV10, 0.18 (21%) in optB88-vdW and 0.27 (30%) in RPBE. These are too few for a pass.", "A lower arrangement may exist. A fragment that is no step's reactant has seldom had such a start.", "Of 161 random states and tops on covered faces, a search twice as long from another seed found one lower by over 0.1 eV for 29 (18%), by 1.12 eV at most, and only a higher one for 25. It found one for 1 of the 2 that had none.", "In 14 random cases with no spin in the narrower cells, VASP's r²SCAN+rVV10 gave the saddles' heights over their two ends within 0.008 eV of this program's on average (1.0% of their mean size), and 0.04 eV at worst."], "outcome": "The top is a saddle that was converged on DFT's forces, with a negative curvature along its mode. DFT relaxations from its two sides gave the structures before and after it. Those could stop at 0.05 eV/Å, so either may be a shelf and no true minimum.", "top_above_the_reactants_eV": {"covered": {"rev-vdW-DF2": 0.58, "r²SCAN+rVV10": 0.67, "optB88-vdW": 0.53, "RPBE": 0.5, "range": "0.17 eV, 30% of their mean size (0.14 eV without RPBE)"}, "clean": {"rev-vdW-DF2": 0.06, "optB88-vdW": 0.02, "RPBE": -0.19}}, "top_above_the_free_molecule_eV": {"covered": {"rev-vdW-DF2": -1.45, "optB88-vdW": -1.48, "RPBE": -0.13, "range": "1.35 eV, 132% of their mean size (0.03 eV without RPBE)", "signs": "agree"}, "clean": {"rev-vdW-DF2": -2.99, "optB88-vdW": -2.92, "RPBE": -1.96}}, "top_above_the_products_eV": {"covered": {"rev-vdW-DF2": 0.35, "r²SCAN+rVV10": 0.28, "optB88-vdW": 0.33, "RPBE": 0.39, "range": "0.11 eV, 33% of their mean size (0.07 eV without RPBE)"}, "clean": {"rev-vdW-DF2": 0.59, "r²SCAN+rVV10": 0.67, "optB88-vdW": 0.57, "RPBE": 0.61}}, "reaction_energy_eV": {"covered": {"rev-vdW-DF2": 0.22, "r²SCAN+rVV10": 0.39, "optB88-vdW": 0.21, "RPBE": 0.11, "range": "0.28 eV, 120% of their mean size (0.18 eV without RPBE)", "signs": "agree"}, "clean": {"rev-vdW-DF2": -0.54, "optB88-vdW": -0.54, "RPBE": -0.81}}, "rise_of_the_top_from_the_clean_face_eV": {"rev-vdW-DF2": 1.55, "optB88-vdW": 1.45, "RPBE": 1.83, "signs": "agree"}, "entrance": "PET-MAD pressed the molecule through the layer onto the slab and lifted it off in several ways, and DFT relaxed only the highest point of the lowest one or two, with the height of its centre held and springs that keep its bonds from stretching far, which can raise it. A point whose layer then moved by over 0.8 Å is passed over, so the easiest way in may be lower. It lay 3.6 Å from the slab, and at 0.41 eV against the free molecule in rev-vdW-DF2. It was still 1.5 Å above the layer there, so that energy probably comes from bending the molecule or rearranging the layer, which weren't told apart. It may be a real cost of getting ready to bind, or may be the search's.", "rates": {"about": "By transition-state theory, at kT/h over the highest in free energy of the top and the two sides, with no tunnelling, diffusion or count of equivalent paths. Where two fragments meet, a constant is per site, and is to be multiplied by both coverages. The adsorbate's atoms vibrate harmonically on a rigid slab, with imaginary modes and those under 50 cm⁻¹ raised to that, which understates the entropy of what is loosely bound. They leave out the layer's own vibrations and the entropy of its arrangements.", "°C": [200, 300, 400], "forward": {"rev-vdW-DF2_zero_point_change_to_the_top_eV": -0.01, "rev-vdW-DF2_prefactor_over_the_top_at_300_°C_per_s": "2.9e+12", "log10_rate_constant_per_s": {"rev-vdW-DF2": [6.4, 7.5, 8.2], "r²SCAN+rVV10": [5.4, 6.7, 7.5], "optB88-vdW": [6.8, 7.8, 8.5], "RPBE": [7.2, 8.1, 8.8], "range": [1.8, 1.4, 1.3], "range_without_RPBE": [1.4, 1.1, 1.0]}}, "backward": {"rev-vdW-DF2_zero_point_change_to_the_top_eV": -0.01, "rev-vdW-DF2_prefactor_over_the_top_at_300_°C_per_s": "2.8e+12", "log10_rate_constant_per_s": {"rev-vdW-DF2": [8.8, 9.4, 9.9], "r²SCAN+rVV10": [9.6, 10.1, 10.4], "optB88-vdW": [9.1, 9.7, 10.1], "RPBE": [8.4, 9.1, 9.6], "range": [1.2, 1.0, 0.8], "range_without_RPBE": [0.8, 0.7, 0.5]}}, "from_the_gas": {"about": "Of an ideal gas that is trapped at every collision, and then either leaves or takes this step, on 15 sites a nm². It assumes a free way to where the path begins, which may be a ready hole in the layer, so the real chance may be orders of magnitude lower.", "collisions_per_site_and_s_at_10_Pa": [7100.0, 6400.0, 5900.0], "log10_chance_per_collision_if_the_way_in_is_free": {"rev-vdW-DF2": [0.0, 0.0, 0.0], "optB88-vdW": [0.0, 0.0, 0.0], "RPBE": [-3.9, -3.9, -4.0], "range": [3.9, 3.9, 4.0], "range_without_RPBE": [0.0, 0.0, 0.0]}}}, "in_rev-vdW-DF2": {"apart": {"CoCl2*": "Co to 2 Al and 2 Co; Cl to 1 Co", "CoCl*": "Co to 2 Al and 2 Co", "Cl*": "Cl to 1 Al and 2 Co"}, "along_the_path": {"before": {"eV_against_the_top_on_the_structures_mesh": -0.55, "parting_Co1–Cl2_Å": 2.24, "bonded": "Co to 2 Al and 2 Co; Cl to 1 Al and 1 Co"}, "top": {"eV_against_the_top_on_the_structures_mesh": 0.0, "parting_Co1–Cl2_Å": 3.32, "bonded": "Co to 2 Al and 1 Co; Cl to 2 Al and 1 Co"}, "after": {"eV_against_the_top_on_the_structures_mesh": -0.02, "parting_Co1–Cl2_Å": 3.67, "bonded": "Co to 2 Al and 1 Co; Cl to 2 Al and 1 Co"}}, "at_the_top": {"bonds_to_the_slab_Å": {"Co1–Co(s)": [2.16], "Co1–Al(s)": [2.37, 2.51], "Cl2–Co(s)": [2.31], "Cl2–Al(s)": [2.45, 2.58]}, "own_bonds_Å": {"Co1–Cl3": 2.09}, "bader_charge_e": -1.3, "bader_charges_e": {"Co1": -0.12, "Cl2": -0.69, "Cl3": -0.49}, "work_function_eV": {"the_layer_alone": 5.31, "with_it": 5.93}, "moment_of_the_cell_μB": 3.44, "wavenumbers_cm-1": "29 44 61 119 131 134 178 233 427", "to_the_nearest_spectators_Å": ["Cl2–Cl(l) 3.40", "Cl2–Cl(l) 3.45", "Cl2–Cl(l) 3.51"], "structure_Å": "Co1 0.00 0.00 1.59; Cl2 3.13 1.06 1.85; Cl3 -0.15 -0.34 3.65; Al(s) -1.83 -0.75 0.05; Al(s) -0.23 1.64 -0.11; Co(s) 0.65 -0.78 -0.32; Al(s) 3.08 -0.76 0.02; Al(s) 4.71 1.57 0.04; Co(s) 2.18 1.54 -0.20; Cl(l) 3.15 4.47 1.83; Cl(l) 6.40 2.18 1.82; Cl(l) 3.11 -2.45 1.78"}}, "notes": ["The clean face's top is no saddle.", "Where a top lies below the reactants or the products, the barrier is only the rise to the higher of those."], "doubts": ["Some of these results are doubtful; see the notes after them."], "notes_on_the_results": {"doubts": ["CoCl2* has a moment, but r²SCAN+rVV10 would make the whole slab a magnet. So that method ran without spin, and its energy includes rev-vdW-DF2's change with spin, of -0.50 eV.", "CoCl2* on the clean face has a moment, but r²SCAN+rVV10 would make the whole slab a magnet. So that method ran without spin, and its energy includes rev-vdW-DF2's change with spin, of -0.02 eV.", "On PET-MAD 13 of 112 starts of CoCl2* on the clean face broke up, so it may split as it lands. Its state is only the lowest that stayed whole.", "CoCl* has a moment, but r²SCAN+rVV10 would make the whole slab a magnet. So that method ran without spin, and its energy includes rev-vdW-DF2's change with spin, of -0.51 eV.", "CoCl* on the clean face has a moment, but r²SCAN+rVV10 would make the whole slab a magnet. So that method ran without spin, and its energy includes rev-vdW-DF2's change with spin, of -0.49 eV.", "CoCl* on the clean face had the program's warning on its electronic state: lower energy magnetic state.", "On a rigid slab the saddle has no imaginary mode, so its lowest one is left out of the rates.", "The top has a moment, but r²SCAN+rVV10 would make the whole slab a magnet. So that method ran without spin, and its energy includes rev-vdW-DF2's change with spin, of -0.50 eV.", "The clean face's top has a moment, but r²SCAN+rVV10 would make the whole slab a magnet. So that method ran without spin, and its energy includes rev-vdW-DF2's change with spin, of -0.46 eV."]}, "run_times": ["a search for a fragment's layers with the learned potential PET-MAD (80 atoms): 1,915 s on 16 vCPUs (AMD EPYC).", "anneals by molecular dynamics, and relaxations with a learned potential, and not DFT (70 atoms): 101 s on one shared H100.", "relaxations with a learned potential, and not DFT (70 atoms): 1 s on one shared H100.", "rev-vdW-DF2 relaxation of a slab in our DFT code, 5 runs (70 atoms): 36 to 77 s each on 16 vCPUs (AMD EPYC).", "rev-vdW-DF2 single point on a slab in our DFT code, with a search for lower electronic states, 4 runs (70 to 73 atoms): 37 to 773 s each on 16 vCPUs (AMD EPYC, Intel Xeon).", "a search for a fragment's poses with the learned potential PET-MAD (67 atoms): 398 s on 16 vCPUs (Intel Xeon).", "a search for a step's saddles with the learned potential PET-MAD, 2 runs (67 to 73 atoms): 586 to 791 s each on 16 vCPUs (AMD EPYC).", "a search for a fragment's poses among spectators with the learned potential PET-MAD (73 atoms): 302 s on 16 vCPUs (AMD EPYC).", "rev-vdW-DF2 search for a saddle and its ends in our DFT code, with the learned potential PET-MAD choosing the steps (73 atoms): 883 s on 16 vCPUs (Intel Xeon).", "r²SCAN+rVV10 single point on a slab in our DFT code, with a search for lower electronic states, 2 runs (70 to 73 atoms): 139 to 383 s each on 16 vCPUs (AMD EPYC, Intel Xeon).", "optB88-vdW single point on a slab in our DFT code, with a search for lower electronic states, 2 runs (70 to 73 atoms): 33 to 429 s each on 16 vCPUs (AMD EPYC, Intel Xeon).", "RPBE single point on a slab in our DFT code, with a search for lower electronic states, 2 runs (70 to 73 atoms): 32 to 575 s each on 16 vCPUs (AMD EPYC, Intel Xeon).", "rev-vdW-DF2 force constants of an adsorbate by finite differences in our DFT code (73 atoms): 569 s on 16 vCPUs (Intel Xeon)."]}